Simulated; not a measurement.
{"formula": "Sr6Pd2O", "space_group": "P2_1/c", "property": "plasma frequency and Fermi velocity", "method": {"name": "r²SCAN", "program": "The DFT code and BoltzTraP2 26.3.1", "known_error": "In our tests on 28 metals, its plasma frequencies missed the measured ones by 13% in the median and were mostly too high, most of all in the magnets Fe and FeSn, at 1.7 and 2.6 times the measured."}, "notes": ["BoltzTraP2 interpolated the bands from 2006 irreducible k-points. The sums over the Fermi surface are at 300 K, without spin–orbit coupling. The plasma frequency is Drude's, unscreened. All electrons are taken to have one mean free path λ, which isn't calculated. Correlations that make electrons heavier are left out."], "values": {"plasma_frequency_eV": 1.71, "rms_fermi_velocity_1e5_m_per_s": 3.32, "resistivity_times_mean_free_path_1e-16_ohm_m2": 60.4, "lowest_plasma_frequency_eV": 1.58, "highest_plasma_frequency_eV": 1.89, "resistivity_times_mean_free_path_along_best_axis_1e-16_ohm_m2": 50.8, "resistivity_times_mean_free_path_along_worst_axis_1e-16_ohm_m2": 67.0}, "structure": {"cell": {"a": 7.082, "b": 7.94, "c": 12.343, "beta": 123.63}, "sites": [["Sr", "4e", 0.1068, 0.0397, 0.2344], ["Sr", "4e", 0.2233, 0.6959, 0.0655], ["Sr", "4e", 0.3637, 0.1604, 0.0609], ["Pd", "4e", 0.2948, 0.1081, 0.7556], ["O", "2a", 0, 0, 0]], "relaxed_in": "r²SCAN", "starting_structure": "a calculated one from the Alexandria database"}, "ground_state": {"method": "r²SCAN", "program": "dft", "energy_above_hull_meV_per_atom": 57, "magnetic_order": "none"}, "notes_on_the_results": {"notes": ["The plasma frequency is 1.89 eV at 4° from the normal to the bc plane, 1.63 along b and 1.58 at 4° from c, with a root mean square of 1.71. On their own k-mesh, these sums have 0.32 states per eV and atom at the Fermi level.", "The resistivity times λ is 50.8 × 10⁻¹⁶ Ω m² at 3° from the normal to the bc plane, 66.5 at 3° from c and 67.0 along b, with a harmonic mean of 60.4."]}, "run_times": {"this_property": ["r²SCAN single point with band energies, 10 runs (18 atoms, 90 k-points): from 14 s (bands at 45 k-points) to 2.0 min (bands at 1,003 k-points) on 16 vCPUs, summing to 11 min.", "BoltzTraP2, band interpolation and Boltzmann transport, 5 runs (18 atoms, 8 bands): from 2 s (45 irreducible k-points) to 19 s (2,006 irreducible k-points) on 4 vCPUs (AMD EPYC), summing to 31 s.", "Together these used 3.0 vCPU-hours."]}}